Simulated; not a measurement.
{"formula": "IrPd3Ge2", "space_group": "Ibam", "property": "relaxed structure and formation energy", "method": {"name": "r²SCAN", "program": "our DFT code", "known_error": "On alloys and other crystals with few anions or none in our tests, it missed measured formation enthalpies by 0.05 eV per atom and volumes by 1.5% on average. Its competing phases and elements may have used any of our builds. Put on one zero, their energies agreed within 0.13 meV per atom in nine of ten, but about one magnetic run in fifty ended in another state."}, "notes": ["A learned potential took the relaxation's first steps, and DFT finished it. No distortion of lower symmetry was looked for, except any that an order of spins or orbitals brings, so the crystal may be unstable against one.", "The values with spin–orbit coupling rest on a further run, with no atom moved. All the others leave it out. In our tests on six compounds, our DFT code and VASP differed by 0.01 eV per atom on average in the coupling's effect on the formation energy.", "The hull is built from a list of measured and predicted phases of these elements, in the same method. Most of those were relaxed by a learned potential and then loosely by DFT, which in a few left the potential's cell as it was.", "In our tests the cohesive energies of 22 transition metals missed by 0.4 eV per atom on average, and a compound carries its elements' errors in proportion.", "The states at the Fermi level are averaged over about 0.1 eV.", "A label such as Pd1 counts that element's sites, in the structure's order.", "The formation energy is relative to fcc Ir, fcc Pd (ferromagnetic in r²SCAN, unlike the real metal; the moments lower that metal by about 10 meV per Pd atom) and diamond Ge.", "Our list of phases has no other structure of this formula, so none was compared."], "structure": {"cell": {"a": 5.419, "b": 12.671, "c": 5.47}, "sites": [["Ir", "4a", 0, 0, 0.25], ["Pd", "4b", 0.5, 0, 0.25], ["Pd", "8j", 0.2314, 0.3141, 0], ["Ge", "8j", 0.2325, 0.1249, 0]], "relaxed_in": "r²SCAN", "before_relaxation": {"source": "a calculated one from the Alexandria database", "space_group": "Ibam", "cell": {"a": 5.462, "b": 12.821, "c": 5.492}, "sites": [["Ir", "4a", 0, 0, 0.25], ["Pd", "4b", 0.5, 0, 0.25], ["Pd", "8j", 0.2314, 0.3152, 0], ["Ge", "8j", 0.2324, 0.1259, 0]]}}, "values": {"formation_energy_eV_per_atom": -0.383, "energy_above_hull_meV_per_atom": 64, "cohesive_energy_eV_per_atom": 4.91, "band_gap_eV": 0.0, "states_at_fermi_level_per_eV_per_atom": 0.35, "unenhanced_sommerfeld_coefficient_mJ_per_K2_per_mol_of_atoms": 0.84, "density_g_per_cm3": 11.61, "volume_Å3_per_atom": 15.65, "magnetic_order": "none", "formation_energy_with_spin_orbit_eV_per_atom": -0.372, "band_gap_with_spin_orbit_eV": 0.0, "states_at_fermi_level_with_spin_orbit_per_eV_per_atom": 0.37, "dimensions_of_bonding": 3, "is_polar": false, "nearest_neighbours_Å": {"Pd–Ge": 2.4, "Ir–Ge": 2.44}, "neighbours": {"Ir": "4 Ge at 2.44 Å, 6 Pd (2 at 2.71 and 4 at 3.09 Å) and 2 Ir at 2.74 Å [distorted cuboctahedron]", "Pd1": "4 Ge at 2.54 Å, 2 Ir at 2.71 Å and 6 Pd (2 at 2.74 and 4 at 3.00 Å) [distorted cuboctahedron]", "Pd2": "5 Ge (1 at 2.40 and 4 at 2.81 to 2.85 Å), 2 Pd at 3.00 Å and 2 Ir at 3.09 Å", "Ge": "7 Pd at 2.40 to 2.85 Å and 2 Ir at 2.44 Å"}, "shortest_distances_of_other_pairs_Å": {"Ge–Ge": 3.72}, "lowest_mixture_of_other_formulas": [{"formula": "Pd2Ge", "space_group": "P-62m", "share_of_atoms": 0.75, "formation_energy_eV_per_atom": -0.522, "structure_is_from": "the Materials Project"}, {"formula": "IrGe", "space_group": "Pnma", "share_of_atoms": 0.167, "formation_energy_eV_per_atom": -0.335, "structure_is_from": "the Materials Project"}, {"formula": "Ir", "share_of_atoms": 0.083}], "energy_above_that_mixture_meV_per_atom": 64}, "notes_on_the_results": {"notes": ["No lower state came from starting with parallel or opposed spins."]}, "run_times": {"relaxation_and_ground_state": ["The learned potential PET-MAD, first guess at the structure, which DFT may not use (12 atoms): 16 s on 4 vCPUs (AMD EPYC).", "Our DFT code, r²SCAN single point, 8 runs (12 atoms): from 19 s (48 k-points, spin-polarised) to 96 s (200 k-points, spin-polarised, light settings) on 4 vCPUs (Intel Xeon), summing to 5.6 min.", "Our DFT code, r²SCAN single point, 5 runs: from 10 s (12 atoms, 480 k-points) to 43 s (24 atoms, 128 k-points, spin-polarised, light settings) on 16 vCPUs (AMD EPYC), summing to 1.9 min.", "Our DFT code, r²SCAN relaxation (12 atoms, 200 k-points, 6 steps): 10 s on 16 vCPUs (AMD EPYC).", "Our DFT code, r²SCAN single point with band energies (12 atoms, 243 k-points, bands at 195 k-points): 29 s on 16 vCPUs (Intel Xeon).", "Our DFT code, r²SCAN single point with density of states (12 atoms, 128 k-points, 1,024-point k-mesh for the density of states): 22 s on 16 vCPUs (Intel Xeon).", "Our DFT code, r²SCAN+SOC single point with density of states (12 atoms, 128 k-points, 1,024-point k-mesh for the density of states): 32 s on 16 vCPUs (AMD EPYC).", "Together these used 79 vCPU-minutes."]}}